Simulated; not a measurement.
{"material": "amorphous Si₇₄Y₂₆ oxynitride with 58% N", "family": "silicate glasses and oxynitrides", "design": {"base": "Si", "second": "Y", "second_percent": 26, "third": null, "third_percent": 0, "fourth": null, "fourth_percent": 0, "nitrogen": 58}, "nominal_atomic_percent": {"N": 34.32, "O": 24.85, "Si": 30.21, "Y": 10.61}, "method": "One cell of this glass, which learned potentials quenched from the melt and DFT then relaxed. One cell's values scatter about the glass's. Springs kept the hot anions from pairing. So fast a quench leaves more disorder than a real glass has, and the composition may really crystallise or unmix. VASP then calculated the cells in r²SCAN+rVV10 at one k-point, without spin. A cell counts as relaxed if no force is over 0.15 eV/Å. A learned potential proposes how the ions follow a strain or a field, and directions in which it slides are pinned. That can leave one cell's modulus a fifth too high. The moduli are Voigt's averages, an upper bound. Neighbours are counted within 1.32 times the cation's usual distance to its three nearest anions, and their means are over the cations. The mean bond length averages each kind of bond's median. The formation energy is from the elements' crystals and molecules, whose runs had their own cutoff and k-meshes, with no correction. The electrons' responses are plain r²SCAN's. The spectrum is of independent electrons on a finer mesh, with the empty bands raised by HSE06's shift. Tauc's line is fitted where α is 30,000 to 200,000 per cm, and no gap is given where it ends well below the cells' lowest transitions. The index is at 633 nm, from ε∞ in a finite field, with that spectrum's dispersion.", "check_against_measurements": {"summary": "Against measurements on dense films and bulk glasses of oxides and oxynitrides, this method's mean error, and its root-mean-square error in a change, were: density 1% low and 5% (45 cases); Young's modulus 18% low and 21% (29 cases); index 1% high and 3% (34 cases); dielectric constant κ 3% low and 37% (76 cases); Tauc gap 13% low and 23% (31 cases, and 1 with no value). Over amorphous materials of all sorts, they were 1% high and 2% for 50 bond lengths, and 1% high and 13% for 53 coordination numbers. No formation energy or thermal conductivity was compared.", "properties": {"density": {"bar": "met", "least_change_taken_as_resolved": "12%"}, "Young's modulus": {"bar": "missed, with an error in a change of 21% (23% among films), against a bar of 11% and 64% for predicting no change", "least_change_taken_as_resolved": "26%"}, "refractive index": {"bar": "missed, with an error in a change of 4.1% among films, against a bar of 3.5% and 19% for predicting no change", "least_change_taken_as_resolved": "7%"}, "dielectric constant κ": {"bar": "missed, with an error in a change of 37% (45% among films), against a bar of 15% and 90% for predicting no change", "least_change_taken_as_resolved": "45%"}, "Tauc gap": {"bar": "missed, with an error in a change of 23%, against a bar of 9% and 39% for predicting no change", "least_change_taken_as_resolved": "26%"}, "mean bond length": {"bar": "missed, with an error in a change of 2.7% among films, against a bar of 2% and 22% for predicting no change", "least_change_taken_as_resolved": "4%"}, "mean coordination number": {"bar": "missed, with an error in a change of 13% (15% among films), against a bar of 10% and 69% for predicting no change", "least_change_taken_as_resolved": "17%"}}}, "atoms_in_the_cell": {"N": 35, "O": 26, "Si": 31, "Y": 11}, "density_g_per_cm3": 3.537, "youngs_modulus_gpa": 139.101, "mean_coordination": 4.452, "mean_bond_length_angstrom": 1.922, "formation_energy_ev_per_atom": -2.036, "static_dielectric_constant": 10.099, "refractive_index": 1.944, "tauc_gap_ev": 4.308, "bulk_modulus_gpa": 111.659, "shear_modulus_gpa": 53.816, "electronic_dielectric_constant": 3.666, "hse06_gap_between_levels_at_gamma_ev": 3.599, "failures": [], "structure_from_the_learned_potential": {"cubic_cell_side_angstrom": 10.896, "positions_angstrom": {"N": [[2.243, 9.242, 5.182], [9.146, 9.739, 3.443], [2.29, 6.518, 4.229], [8.554, 0.491, 1.376], [1.91, 0.09, 7.074], [6.763, 2.783, 10.547], [5.235, 4.031, 1.657], [1.02, 5.998, 8.326], [1.614, 1.085, 4.349], [0.579, 10.437, 1.884], [1.913, 2.281, 1.69], [2.999, 5.347, 6.476], [10.369, 1.569, 2.844], [2.585, 3.489, 8.056], [0.398, 7.635, 3.263], [10.505, 10.355, 5.775], [5.731, 1.67, 2.119], [0.811, 4.193, 10.741], [0.169, 4.081, 6.433], [4.585, 5.485, 3.826], [7.483, 9.871, 5.759], [6.064, 3.163, 4.471], [9.402, 2.731, 0.14], [4.066, 1.815, 10.717], [5.18, 10.886, 4.374], [5.567, 4.296, 7.156], [4.65, 10.244, 6.932], [2.562, 5.336, 1.692], [7.992, 3.267, 2.204], [8.186, 3.565, 6.469], [6.874, 7.494, 0.279], [9.329, 7.296, 10.019], [4.334, 5.588, 8.994], [0.817, 8.296, 10.745], [0.328, 4.732, 2.568]], "O": [[8.666, 1.225, 5.111], [5.515, 9.325, 1.717], [7.396, 8.561, 8.647], [3.161, 0.328, 2.337], [0.399, 7.385, 6.01], [8.309, 5.278, 0.569], [4.412, 8.375, 10.34], [6.939, 6.109, 2.727], [5.74, 7.042, 7.192], [5.787, 7.9, 4.37], [8.883, 7.368, 4.592], [6.474, 1.304, 6.617], [4.662, 6.866, 1.603], [2.276, 10.771, 10.852], [0.466, 1.802, 9.258], [9.092, 7.332, 1.919], [7.201, 5.919, 8.975], [2.977, 8.493, 7.928], [6.906, 5.646, 5.26], [9.743, 3.943, 8.789], [9.73, 10.142, 9.845], [2.624, 3.74, 4.361], [8.793, 1.224, 7.853], [9.396, 6.106, 7.225], [2.677, 8.666, 1.735], [10.658, 8.487, 8.159]], "Si": [[1.464, 3.962, 1.389], [7.932, 3.671, 0.484], [5.354, 2.569, 0.634], [6.377, 3.128, 2.827], [5.806, 5.715, 8.164], [9.874, 10.795, 2.301], [1.213, 0.981, 2.681], [1.592, 9.448, 0.869], [10.312, 8.618, 9.816], [7.72, 7.331, 9.666], [6.013, 6.351, 4.059], [6.612, 4.081, 5.785], [9.153, 2.093, 1.774], [9.568, 4.395, 7.208], [10.843, 6.963, 7.488], [1.315, 7.792, 4.777], [3.0, 1.087, 0.883], [5.318, 8.054, 0.73], [10.686, 3.156, 9.9], [3.907, 4.507, 7.688], [1.548, 4.681, 7.296], [5.935, 10.767, 5.88], [7.717, 6.577, 1.428], [8.027, 1.825, 6.526], [4.258, 5.356, 2.105], [3.024, 9.684, 6.808], [1.359, 6.095, 2.876], [3.214, 5.212, 4.823], [1.228, 10.748, 5.452], [8.962, 10.453, 5.107], [9.616, 7.997, 3.361]], "Y": [[2.673, 1.521, 8.821], [3.975, 9.064, 3.423], [4.025, 1.85, 3.878], [2.664, 6.998, 9.555], [0.438, 3.208, 4.395], [10.647, 10.886, 7.952], [6.77, 10.659, 2.812], [7.662, 7.65, 6.266], [10.582, 6.091, 0.387], [8.138, 0.958, 10.039], [5.227, 8.743, 8.385]]}}, "structure_relaxed_by_dft": {"cubic_cell_side_angstrom": 10.895, "positions_angstrom": {"N": [[2.236, 9.238, 5.182], [9.149, 9.733, 3.437], [2.282, 6.503, 4.234], [8.554, 0.489, 1.37], [1.911, 0.095, 7.067], [6.755, 2.784, 10.534], [5.24, 4.039, 1.65], [1.036, 5.995, 8.32], [1.613, 1.086, 4.35], [0.581, 10.429, 1.883], [1.924, 2.28, 1.685], [3.009, 5.316, 6.471], [10.377, 1.568, 2.83], [2.6, 3.482, 8.068], [0.392, 7.625, 3.268], [10.498, 10.354, 5.766], [5.72, 1.677, 2.119], [0.809, 4.195, 10.737], [0.175, 4.066, 6.439], [4.591, 5.485, 3.825], [7.48, 9.87, 5.752], [6.072, 3.163, 4.476], [9.397, 2.73, 0.132], [4.066, 1.81, 10.713], [5.168, 10.884, 4.37], [5.584, 4.299, 7.172], [4.645, 10.225, 6.909], [2.567, 5.325, 1.698], [7.989, 3.264, 2.19], [8.187, 3.561, 6.47], [6.865, 7.494, 0.296], [9.32, 7.315, 10.023], [4.341, 5.603, 8.989], [0.818, 8.302, 10.735], [0.327, 4.723, 2.563]], "O": [[8.651, 1.224, 5.097], [5.511, 9.333, 1.725], [7.371, 8.616, 8.687], [3.149, 0.317, 2.346], [0.396, 7.376, 6.002], [8.309, 5.28, 0.564], [4.404, 8.377, 10.347], [6.945, 6.098, 2.735], [5.745, 7.055, 7.187], [5.793, 7.907, 4.368], [8.869, 7.367, 4.588], [6.469, 1.297, 6.617], [4.656, 6.872, 1.619], [2.281, 10.763, 10.853], [0.467, 1.804, 9.251], [9.093, 7.331, 1.918], [7.211, 5.954, 8.966], [2.961, 8.5, 7.937], [6.905, 5.65, 5.272], [9.74, 3.943, 8.788], [9.736, 10.156, 9.843], [2.62, 3.741, 4.342], [8.79, 1.216, 7.846], [9.404, 6.101, 7.223], [2.676, 8.649, 1.734], [10.648, 8.483, 8.153]], "Si": [[1.464, 3.955, 1.382], [7.925, 3.669, 0.471], [5.353, 2.572, 0.629], [6.374, 3.135, 2.828], [5.813, 5.725, 8.165], [9.875, 10.793, 2.296], [1.219, 0.976, 2.678], [1.594, 9.446, 0.87], [10.31, 8.628, 9.812], [7.712, 7.365, 9.679], [6.016, 6.353, 4.063], [6.616, 4.082, 5.789], [9.154, 2.093, 1.769], [9.567, 4.389, 7.207], [10.854, 6.958, 7.485], [1.316, 7.787, 4.771], [3.006, 1.085, 0.889], [5.31, 8.056, 0.741], [10.682, 3.156, 9.901], [3.922, 4.502, 7.698], [1.555, 4.67, 7.299], [5.934, 10.759, 5.877], [7.715, 6.573, 1.435], [8.021, 1.825, 6.521], [4.26, 5.355, 2.105], [3.014, 9.681, 6.802], [1.357, 6.086, 2.879], [3.221, 5.206, 4.82], [1.222, 10.745, 5.446], [8.958, 10.451, 5.1], [9.614, 8.0, 3.362]], "Y": [[2.674, 1.509, 8.828], [3.976, 9.058, 3.43], [4.016, 1.84, 3.887], [2.662, 7.0, 9.579], [0.439, 3.206, 4.397], [10.648, 10.89, 7.946], [6.773, 10.665, 2.823], [7.673, 7.656, 6.279], [10.571, 6.095, 0.398], [8.138, 0.959, 10.028], [5.21, 8.745, 8.386]]}}, "run_times": ["melt and quench on the learned potential PET-MAD-S 1.6 (with VASP's single points, to correct its pressure), 6 runs (98 to 103 atoms): 4,025 to 10,056 s each on 4 vCPUs (AMD EPYC, Intel Xeon).", "r²SCAN+rVV10 relaxation in VASP, 6 runs (98 to 103 atoms): 238 to 1,498 s each on 16 vCPUs (AMD EPYC).", "r²SCAN response to a field in VASP, 4 runs (98 to 103 atoms): 1,058 to 1,842 s each on 16 vCPUs (AMD EPYC, Intel Xeon).", "r²SCAN+rVV10 force constants in VASP, 4 runs (98 to 103 atoms): 341 to 885 s each on 16 vCPUs (AMD EPYC, Intel Xeon).", "r²SCAN+rVV10 elastic constants in VASP, 6 runs (98 to 103 atoms): 516 to 1,134 s each on 16 vCPUs (AMD EPYC).", "HSE06 levels in VASP, 4 runs (98 to 103 atoms): 123 to 232 s each on 16 vCPUs (AMD EPYC, Intel Xeon).", "r²SCAN optical spectrum in VASP, 4 runs (98 to 103 atoms): 497 to 756 s each on 16 vCPUs (AMD EPYC)."]}